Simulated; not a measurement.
{"material": "Pt(111) on WSi-ended W₅Si₃(110) (W₅Si₃ structure)", "family": "metal films on ceramics with which they would react", "design": {"metal": "Pt(111)", "substrate": "W5Si3(110):WSi"}, "interface": "Pt(111) on WSi-ended W₅Si₃(110) (W₅Si₃ structure)", "metal_structure": "fcc", "model": "A clean film on a clean face, at 0 K. It is strained to a common cell with at least six of its atoms to a layer, and never to a smaller one or a multiple of that, even where the two lattices match, so it usually meets the face at many different sites. The work of adhesion is the work to part them, or twice the metal's surface energy if that is less. The contact angle follows from it by the Young–Dupré equation.", "method": "r²SCAN+rVV10 with PAW at 450 eV, in the DFT code. The learned potential PET-MAD searched for the face's reconstruction and the film's placing, and DFT relaxed the lowest that it found, with the ceramic's lower half held and the film's outer layers rigid. There is no dipole correction. Each material's crystal and surface energy, and an insulator's band edges, were calculated once beforehand, and aren't among this design's timed runs.", "check_against_measurements": {"summary": "This method failed its check. On 45 pairs that would react, changes in the work of adhesion were 1.3 J/m² from those of liquid drops, mostly read at second hand, where 0.45 was allowed and predicting none gives 0.94. Under half of the large changes had the right sign. The drops' works were divided by 0.78, for temperature. A real drop lies on the products of its reaction, while this film lies on the unreacted crystal. The angle was not scored, and the height and any barrier are unchecked.", "properties": {}}, "warnings": ["This face's ending names its highest atoms, or an ionic crystal's highest cation, which needn't make up its whole outer plane."], "caution": "Some of these results are doubtful; see the notes after them.", "work_of_adhesion_J_per_m2": 4.2, "work_to_part_J_per_m2": 5.14, "work_to_part_before_sides_relax_J_per_m2": 6.01, "work_to_part_by_PET_MAD_J_per_m2": 4.31, "given_back_as_sides_relax_J_per_m2": {"film": 0.67, "ceramic": 0.2}, "contact_angle_degrees": 0, "metal_surface_energy_J_per_m2": 2.1, "ceramic_surface_energy_mean_of_both_faces_J_per_m2": 2.75, "first_layer_above_highest_ceramic_atom_angstrom": 1.78, "first_layer_to_nearest_ceramic_atom": {"Pt–W": {"least_angstrom": 2.53, "mean_angstrom": 2.64, "film_atoms": 10, "film_atoms_near_the_least": 10, "near_means_within_angstrom": 0.35}, "Pt–Si": {"least_angstrom": 2.29, "mean_angstrom": 2.95, "film_atoms": 10, "film_atoms_near_the_least": 4, "near_means_within_angstrom": 0.35}}, "in_the_top_angstrom_of_a_cell_of_the_bare_face": "1 Si and 2 W", "area_angstrom2": 66.9, "film_principal_strains": [0.0483, -0.0431], "angle_as_laid_between_film_shortest_in_plane_bond_and_face_shortest_repeat_degrees": 14.1, "k_mesh": [4, 3, 1], "crystals": ["W₅Si₃ is indexed in I4/mcm, with a = 9.601 Å, c = 4.930 Å, as DFT relaxed it. It started from the Materials Project's entry mp-31219, which PET-MAD relaxed first."], "structure_relaxed_by_PET_MAD": {"cell_angstrom": [[5.54, 4.634, 0.0], [-3.366, 9.269, 0.0], [0.0, 0.0, 32.471]], "elements": ["W", "W", "W", "W", "Si", "Si", "W", "W", "W", "W", "Si", "Si", "Si", "Si", "W", "W", "W", "W", "W", "W", "W", "W", "Si", "Si", "W", "W", "W", "W", "Si", "Si", "Si", "Si", "W", "W", "W", "W", "Si", "Si", "W", "W", "W", "W", "Si", "Si", "Si", "Si", "W", "W", "W", "W", "W", "W", "W", "W", "Si", "Si", "W", "W", "W", "W", "Si", "Si", "Si", "Si", "Pt", "Pt", "Pt", "Pt", "Pt", "Pt", "Pt", "Pt", "Pt", "Pt", "Pt", "Pt", "Pt", "Pt", "Pt", "Pt", "Pt", "Pt", "Pt", "Pt", "Pt", "Pt", "Pt", "Pt", "Pt", "Pt", "Pt", "Pt", "Pt", "Pt", "Pt", "Pt", "Pt", "Pt", "Pt", "Pt", "Pt", "Pt", "Pt", "Pt"], "positions_angstrom": [[0.25, 5.357, 18.04], [-1.62, 10.021, 17.93], [2.82, 6.378, 17.969], [1.07, 10.902, 18.002], [0.511, 8.233, 18.095], [2.427, 3.557, 18.148], [2.859, 9.005, 17.136], [4.649, 4.206, 17.06], [-1.527, 7.224, 17.006], [0.063, 2.705, 17.183], [-0.642, 4.983, 15.706], [-2.347, 9.619, 15.628], [3.712, 6.566, 15.672], [1.963, 11.209, 15.667], [1.129, 6.975, 15.724], [2.719, 2.312, 15.723], [0.228, 9.264, 15.679], [1.946, 4.638, 15.732], [-1.568, 7.27, 14.315], [0.102, 2.685, 14.347], [2.906, 8.934, 14.346], [4.587, 4.278, 14.329], [0.676, 8.097, 13.405], [2.345, 3.473, 13.414], [2.784, 6.262, 13.303], [1.099, 10.891, 13.294], [0.239, 5.328, 13.309], [-1.455, 9.97, 13.285], [-0.423, 1.164, 12.295], [-2.104, 5.787, 12.284], [-1.263, 3.478, 12.295], [-2.944, 8.11, 12.285], [-0.616, 7.644, 11.274], [1.067, 3.01, 11.274], [1.948, 8.576, 11.274], [3.631, 3.941, 11.274], [1.508, 5.793, 11.167], [-0.175, 10.427, 11.167], [3.756, 6.61, 10.247], [2.073, 11.244, 10.247], [-0.741, 4.976, 10.247], [-2.424, 9.611, 10.247], [-1.482, 7.33, 8.897], [0.201, 2.696, 8.897], [2.814, 8.89, 8.897], [4.497, 4.256, 8.897], [0.242, 9.277, 8.89], [1.925, 4.643, 8.89], [1.09, 6.943, 8.89], [-0.593, 11.578, 8.89], [-0.7, 4.992, 7.539], [-2.383, 9.626, 7.539], [3.715, 6.595, 7.539], [2.032, 11.229, 7.539], [1.508, 5.794, 6.473], [-0.175, 10.428, 6.473], [1.947, 8.574, 6.581], [3.63, 3.94, 6.581], [-0.614, 7.646, 6.581], [1.069, 3.012, 6.581], [4.277, 8.11, 5.501], [2.594, 12.744, 5.501], [-0.42, 1.159, 5.5], [-2.102, 5.793, 5.5], [1.474, 14.768, 19.421], [0.597, 12.218, 20.263], [5.202, 14.19, 20.12], [3.065, 12.568, 19.344], [0.918, 17.448, 19.456], [-1.177, 14.268, 20.163], [3.422, 16.398, 19.975], [-1.002, 19.276, 20.116], [3.705, 21.393, 20.043], [1.491, 20.039, 20.29], [3.431, 15.052, 22.346], [2.158, 12.77, 22.364], [0.756, 10.47, 22.467], [5.0, 12.72, 22.377], [1.83, 17.399, 22.185], [0.648, 15.027, 22.251], [4.663, 17.424, 22.481], [0.223, 19.717, 22.548], [-0.919, 17.353, 22.445], [3.172, 19.733, 22.468], [4.82, 15.823, 24.704], [3.494, 13.506, 24.704], [2.169, 11.189, 24.704], [0.844, 8.872, 24.704], [3.256, 18.14, 24.704], [1.931, 15.823, 24.704], [0.605, 13.506, 24.704], [1.692, 20.457, 24.704], [0.367, 18.14, 24.704], [-0.958, 15.823, 24.704], [2.01, 14.278, 26.971], [0.685, 11.961, 26.971], [4.899, 14.278, 26.971], [3.574, 11.961, 26.971], [0.446, 16.595, 26.971], [-0.879, 14.278, 26.971], [3.335, 16.595, 26.971], [-1.117, 18.912, 26.971], [3.097, 21.23, 26.971], [1.772, 18.912, 26.971]]}, "structure_relaxed_by_DFT": {"cell_angstrom": [[5.54, 4.634, 0.0], [-3.366, 9.269, 0.0], [0.0, 0.0, 32.471]], "elements": ["W", "W", "W", "W", "Si", "Si", "W", "W", "W", "W", "Si", "Si", "Si", "Si", "W", "W", "W", "W", "W", "W", "W", "W", "Si", "Si", "W", "W", "W", "W", "Si", "Si", "Si", "Si", "W", "W", "W", "W", "Si", "Si", "W", "W", "W", "W", "Si", "Si", "Si", "Si", "W", "W", "W", "W", "W", "W", "W", "W", "Si", "Si", "W", "W", "W", "W", "Si", "Si", "Si", "Si", "Pt", "Pt", "Pt", "Pt", "Pt", "Pt", "Pt", "Pt", "Pt", "Pt", "Pt", "Pt", "Pt", "Pt", "Pt", "Pt", "Pt", "Pt", "Pt", "Pt", "Pt", "Pt", "Pt", "Pt", "Pt", "Pt", "Pt", "Pt", "Pt", "Pt", "Pt", "Pt", "Pt", "Pt", "Pt", "Pt", "Pt", "Pt", "Pt", "Pt"], "positions_angstrom": [[0.283, 5.379, 17.993], [-1.612, 10.011, 17.895], [2.846, 6.373, 17.928], [1.031, 10.916, 17.967], [0.498, 8.274, 18.051], [2.388, 3.56, 18.088], [2.853, 8.972, 17.084], [4.657, 4.21, 17.064], [-1.514, 7.22, 16.984], [0.043, 2.682, 17.165], [-0.644, 4.976, 15.696], [-2.36, 9.616, 15.616], [3.714, 6.561, 15.647], [1.962, 11.228, 15.666], [1.111, 6.985, 15.69], [2.715, 2.325, 15.677], [0.23, 9.277, 15.65], [1.942, 4.649, 15.691], [-1.573, 7.273, 14.297], [0.113, 2.68, 14.319], [2.91, 8.938, 14.326], [4.577, 4.277, 14.299], [0.673, 8.102, 13.391], [2.344, 3.482, 13.391], [2.79, 6.272, 13.303], [1.11, 10.889, 13.302], [0.222, 5.334, 13.314], [-1.465, 9.961, 13.287], [-0.422, 1.162, 12.283], [-2.106, 5.787, 12.272], [-1.261, 3.478, 12.287], [-2.946, 8.108, 12.274], [-0.616, 7.644, 11.274], [1.067, 3.01, 11.274], [1.948, 8.576, 11.274], [3.631, 3.941, 11.274], [1.508, 5.793, 11.167], [-0.175, 10.427, 11.167], [3.756, 6.61, 10.247], [2.073, 11.244, 10.247], [-0.741, 4.976, 10.247], [-2.424, 9.611, 10.247], [-1.482, 7.33, 8.897], [0.201, 2.696, 8.897], [2.814, 8.89, 8.897], [4.497, 4.256, 8.897], [0.242, 9.277, 8.89], [1.925, 4.643, 8.89], [1.09, 6.943, 8.89], [-0.593, 11.578, 8.89], [-0.7, 4.992, 7.539], [-2.383, 9.626, 7.539], [3.715, 6.595, 7.539], [2.032, 11.229, 7.539], [1.508, 5.794, 6.473], [-0.175, 10.428, 6.473], [1.947, 8.574, 6.581], [3.63, 3.94, 6.581], [-0.614, 7.646, 6.581], [1.069, 3.012, 6.581], [4.277, 8.11, 5.501], [2.594, 12.744, 5.501], [-0.42, 1.159, 5.5], [-2.102, 5.793, 5.5], [1.447, 14.807, 19.461], [0.553, 12.195, 20.218], [5.134, 14.192, 20.12], [3.001, 12.609, 19.335], [0.927, 17.49, 19.43], [-1.142, 14.281, 20.104], [3.406, 16.421, 19.906], [-1.042, 19.287, 20.049], [3.705, 21.415, 19.951], [1.443, 20.119, 20.156], [3.438, 15.057, 22.283], [2.179, 12.772, 22.249], [0.78, 10.462, 22.391], [5.012, 12.721, 22.336], [1.802, 17.391, 22.084], [0.644, 15.013, 22.199], [4.632, 17.428, 22.405], [0.233, 19.712, 22.439], [-0.919, 17.333, 22.354], [3.136, 19.722, 22.342], [4.847, 15.79, 24.592], [3.522, 13.473, 24.592], [2.196, 11.156, 24.592], [0.871, 8.838, 24.592], [3.283, 18.107, 24.592], [1.958, 15.79, 24.592], [0.633, 13.473, 24.592], [1.72, 20.424, 24.592], [0.394, 18.107, 24.592], [-0.931, 15.79, 24.592], [2.038, 14.245, 26.858], [0.712, 11.928, 26.858], [4.926, 14.245, 26.858], [3.601, 11.928, 26.858], [0.474, 16.562, 26.858], [-0.852, 14.245, 26.858], [3.363, 16.562, 26.858], [-1.09, 18.879, 26.858], [3.124, 21.197, 26.858], [1.799, 18.879, 26.858]]}, "work_of_adhesion_is_capped": "The calculated work to part is larger than the metal's own work of cohesion, so the work of adhesion is the latter. The work to part is the interface's, and a margin of under about 0.1 J/m² doesn't settle which would break first.", "notes_on_the_results": {"warnings": ["The first layer's atoms have moved sideways against one another by 0.6 Å in rms, so that layer has turned or rearranged under the rest of the film, and the results are for that structure. In PET-MAD this placing takes 4.31 J/m² to part, against a median of 4.28 for all 16.", "By PET-MAD's energies of known phases, these two would react, by 0.44 eV an atom. This is their contact before any new phase has grown."]}, "run_times": ["search of a film's placings with PET-MAD (104 atoms): 149 s on 16 vCPUs (AMD EPYC).", "r²SCAN+rVV10 relaxation of a slab, 5 runs (40 to 104 atoms): 44 to 1,159 s each on 16 vCPUs (AMD EPYC, Intel Xeon)."]}